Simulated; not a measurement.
{"formula": "Cu2Co3Mn3O16", "space_group": "Cm", "property": "relaxed structure and formation energy", "method": {"name": "r²SCAN+U (U = 3 eV on Cu, 2.3 eV on Co and 1.7 eV on Mn)", "program": "dft", "known_error": "On oxides, oxysalts and halides of mono- and divalent Cu in our tests, each left out of the fit of its elements' energies, it missed measured formation enthalpies by 0.02 eV per atom on average. Its competing phases and elements may have used any of our builds. Put on one zero, their energies agreed within 0.13 meV per atom in nine of ten, but about one magnetic run in fifty ended in another state."}, "notes": ["A learned potential took the relaxation's first steps, and DFT finished it. No distortion of lower symmetry was looked for, except any that an order of spins or orbitals brings, so the crystal may be unstable against one.", "The hull is built from a list of measured and predicted phases of these elements, in the same method. Most of those were relaxed by a learned potential and then loosely by DFT, which in a few left the potential's cell as it was.", "The energies of the metals with a U, and of O₂, F₂ and Cl₂, each have a shift that is fitted to measured formation enthalpies.", "A label such as Cu1 counts that element's sites, in the structure's order.", "The formation energy is relative to Cu's fitted energy, Co's fitted energy, Mn's fitted energy and O₂'s fitted energy.", "Its gap is called direct or indirect in the zone of the magnetic cell, which is twice as large as the crystal's primitive cell and folds its bands.", "In our tests on ten oxides and oxychlorides of divalent Cu, the gap in r²SCAN with a U missed measured ones by 0.4 eV on average, and was from 1.0 too narrow to 0.4 too wide.", "r²SCAN+U can choose the wrong magnetic order, or give one to a crystal that really has none.", "Where Cu is beyond divalent, the gap and the moments can be false: r²SCAN with a U gave both to LaCuO₃, whose films are paramagnetic metals (Wang et al., arXiv:2504.07369, 2025)."], "caution": "Some of these results are doubtful; see the notes after them.", "structure": {"cell": {"a": 9.749, "b": 5.607, "c": 8.873, "beta": 93.09}, "sites": [["Cu", "2a", 0, 0, 0], ["Cu", "2a", 0.3304, 0, 0.5026], ["Co", "2a", 0.4914, 0, 0.7796], ["Co", "4b", 0.0982, 0.2469, 0.2716], ["Mn", "2a", 0.8489, 0, 0.2737], ["Mn", "4b", 0.2398, 0.249, 0.7762], ["O", "2a", 0.0198, 0, 0.3813], ["O", "2a", 0.1552, 0, 0.1517], ["O", "2a", 0.1674, 0, 0.6549], ["O", "2a", 0.3279, 0, 0.886], ["O", "2a", 0.5216, 0, 0.3718], ["O", "2a", 0.6517, 0, 0.6673], ["O", "2a", 0.6769, 0, 0.1646], ["O", "2a", 0.8274, 0, 0.8799], ["O", "4b", 0.0786, 0.2593, 0.8809], ["O", "4b", 0.2599, 0.2535, 0.3808], ["O", "4b", 0.3954, 0.2166, 0.6502], ["O", "4b", 0.4354, 0.2731, 0.1532]], "relaxed_in": "r²SCAN+U (U = 3 eV on Cu, 2.3 eV on Co and 1.7 eV on Mn)", "before_relaxation": {"source": "a calculated one from the Materials Project", "space_group": "Cm", "cell": {"a": 9.82, "b": 5.683, "c": 8.879, "beta": 92.62}, "sites": [["Cu", "2a", 0, 0, 0], ["Cu", "2a", 0.332, 0, 0.4975], ["Co", "2a", 0.5001, 0, 0.7804], ["Co", "4b", 0.0842, 0.2498, 0.2794], ["Mn", "2a", 0.8363, 0, 0.2728], ["Mn", "4b", 0.2492, 0.2467, 0.7745], ["O", "2a", 0.0048, 0, 0.3853], ["O", "2a", 0.142, 0, 0.1536], ["O", "2a", 0.1783, 0, 0.6505], ["O", "2a", 0.3368, 0, 0.8865], ["O", "2a", 0.511, 0, 0.3789], ["O", "2a", 0.6612, 0, 0.6686], ["O", "2a", 0.6618, 0, 0.1698], ["O", "2a", 0.8328, 0, 0.8869], ["O", "4b", 0.0839, 0.2584, 0.8813], ["O", "4b", 0.2494, 0.2518, 0.3827], ["O", "4b", 0.4056, 0.2138, 0.6482], ["O", "4b", 0.4272, 0.2745, 0.1516]]}}, "values": {"formation_energy_eV_per_atom": -0.998, "energy_above_hull_meV_per_atom": 207, "band_gap_eV": 0.3, "gap_is_direct": true, "least_direct_gap_eV": 0.3, "density_g_per_cm3": 4.97, "volume_Å3_per_atom": 10.09, "magnetic_order": "antiferromagnetic", "kind_of_order_is_decided_in_this_method": true, "net_moment_μB_per_formula_unit": 0.0, "dimensions_of_bonding": 3, "is_polar": true, "nearest_neighbours_Å": {"Co–O": 1.81, "Mn–O": 1.86, "Cu–O": 1.87}, "neighbours": {"Cu1": "6 O at 1.94 to 1.99 Å [CuO₆ octahedron, angles 78 to 95°]", "Cu2": "6 O (4 at 1.87 to 1.89 and 2 at 2.14 to 2.25 Å) [CuO₆ octahedron, uneven bonds, angles 78 to 97°]", "Co1 and Co2": "6 O at 1.81 to 1.90 Å [CoO₆ octahedron, angles 80 to 98°]", "Mn1 and Mn2": "6 O at 1.86 to 1.94 Å [MnO₆ octahedron, angles 81 to 99°]", "O1 and O7": "1 Mn at 1.87 to 1.89 Å and 2 Co at 1.88 to 1.89 Å", "O2": "2 Co at 1.85 Å and 1 Cu at 1.97 Å", "O3 and O8": "2 Mn at 1.86 to 1.88 Å and 1 Cu at 1.94 to 2.14 Å", "O4 and O6": "2 Mn at 1.88 to 1.89 Å and 1 Co at 1.90 Å", "O5": "2 Co at 1.85 Å (100° apart) and 1 Cu at 2.25 Å", "O9, O10, O11 and O12": "1 Co at 1.81 to 1.88 Å, 1 Mn at 1.87 to 1.94 Å and 1 Cu at 1.87 to 1.99 Å"}, "shortest_distances_of_other_pairs_Å": {"Co–Co": 2.77, "Mn–Mn": 2.79, "Co–Mn": 2.8, "Cu–Co": 2.84, "Cu–Mn": 2.91}, "lowest_mixture_of_other_formulas": [{"formula": "MnO2", "space_group": "P4_2/mnm", "share_of_atoms": 0.375, "formation_energy_eV_per_atom": -1.836, "structure_is_from": "the Materials Project"}, {"formula": "Co3O4", "space_group": "Fd-3m", "share_of_atoms": 0.292, "formation_energy_eV_per_atom": -1.309, "structure_is_from": "the Materials Project"}, {"formula": "CuO", "space_group": "C2/c", "share_of_atoms": 0.167, "formation_energy_eV_per_atom": -0.813, "structure_is_from": "the Materials Project"}, {"formula": "O2", "share_of_atoms": 0.167}], "energy_above_that_mixture_meV_per_atom": 207}, "notes_on_the_results": {"notes": ["One compound that might be among its lowest competing phases, Cu₂Co₃MnO₈ (structure by analogy, space group P4_332, with 56 atoms in its primitive cell), went uncalculated, so the energy above the hull may be too low.", "Through its 6 O, Cu1 shares edges with 2 Co and 1 Mn, and corners with 2 Co and 4 Mn. Through its 6 O, Cu2 shares edges with 1 Co and 2 Mn, and corners with 4 Co and 2 Mn. Through its 6 O, Co1 shares edges with 1 Cu and 4 Mn, and corners with 2 Cu. Through its 6 O, Co2 shares edges with 1 Cu, 2 Co and 2 Mn, and corners with 2 Cu. Through its 6 O, Mn1 shares edges with 1 Cu and 4 Co, and corners with 2 Cu. Through its 6 O, Mn2 shares edges with 1 Cu, 2 Co and 2 Mn, and corners with 2 Cu.", "No other structure of this formula was found to lie lower.", "Occupations of the d shells' natural orbitals, out of 1 for each spin, with U = 2.3 eV on Co and 3 eV on Cu and 1.7 eV on Mn: Cu1, majority 0.99 × 3, 0.98, 0.97 and minority 0.99 × 3, 0.57 × 2; Cu2, majority 0.99 × 4, 0.75 and minority 0.99 × 3, 0.83, 0.63; Co1, majority 0.99 × 3, 0.50 × 2 and minority 0.99, 0.98, 0.46, 0.36, 0.34; Co2, majority 0.99 × 3, 0.54, 0.53 and minority 0.99, 0.94, 0.47, 0.38, 0.28. Other sites are left out.", "The electrons with a U may settle in several states, and this is the lowest that a search found in this cell."]}, "run_times": {"relaxation_and_ground_state": ["The learned potential PET-OMat, first guess at the structure, which DFT may not use (24 atoms): 10 s on 4 vCPUs (AMD EPYC).", "r²SCAN+U single point, 159 runs (spin-polarised): from 13 s (24 atoms, 75 k-points, light settings) to 2.0 min (24 atoms, 96 k-points, light settings) on 16 vCPUs, summing to 99 min.", "r²SCAN+U single point (24 atoms, 75 k-points, light settings): 24 s on 4 vCPUs (AMD EPYC).", "r²SCAN+U search for the lowest filling of the orbitals, 3 runs (spin-polarised, light settings): from 2.4 min (48 atoms, 8 k-points) to 16 min (24 atoms, 16 k-points) on 4 vCPUs (AMD EPYC), summing to 28 min.", "r²SCAN+U single point, 8 runs (spin-polarised): from 32 s (24 atoms, 48 k-points) to 19 min (48 atoms, 96 k-points) on 16 vCPUs (AMD EPYC), summing to 30 min.", "r²SCAN+U relaxation, 9 runs (spin-polarised): from 49 s (24 atoms, 80 k-points, 2 steps) to 3.0 min (48 atoms, 45 k-points, 18 steps) on 16 vCPUs (AMD EPYC), summing to 16 min.", "r²SCAN+U relaxation, 3 runs (spin-polarised): from 6.0 min (24 atoms, 75 k-points, 6 steps) to 61 min (24 atoms, 160 k-points, 19 steps) on 16 vCPUs (AMD EPYC), summing to 1.7 h.", "r²SCAN+U single point with band energies, 2 runs (48 atoms, 96 k-points, spin-polarised): 2.5 min (bands at 54 k-points) and 3.1 min (bands at 108 k-points) on 16 vCPUs (AMD EPYC).", "Together these used 70 vCPU-hours."]}}